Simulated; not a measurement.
{"formula": "CaBiO3", "space_group": "P2_1/c", "property": "Seebeck coefficient against doping and temperature", "of": {"carriers": "electrons"}, "method": {"name": "Boltzmann equation at a constant relaxation time, on HSE06's bands with spin–orbit coupling, as our own script fitted them to its levels and r²SCAN's", "program": "The DFT code and BoltzTraP2 26.3.1", "known_error": "In our tests on 16 doped crystals with gaps under 1 eV in r²SCAN, it missed 66 measured coefficients by 20 μV/K in the median, and nine in ten by under 70. Our checks add no k-points between the lines that a note describes, so a value can occasionally be off by several times what they show, above all where many bands cross near an edge, as in a supercell."}, "notes": ["Each mass is that of one parabolic band with as many electrons and the same conductivity or Seebeck coefficient.", "The values without an axis are for grains of all orientations side by side. In so low a symmetry the axes are the conductivity's principal ones, which are found anew at each doping and temperature.", "While one sign of carrier conducts, the coefficient depends on how the relaxation time changes with energy, and not on its length. The second set of values has scattering in proportion to the density of states, which in doped crystals missed measurements by more, nearly always falling short, and sometimes had the wrong sign.", "Doping only moves the Fermi level in the static crystal's bands, which is crude at 10²¹ per cm³. Phonon drag and polarons are left out, and whether the crystal can be so doped or so heated isn't calculated.", "The remaining notes are on the crystal's structure and ground state.", "With spin–orbit coupling a gap in r²SCAN is usually too narrow, so it needn't be nearer the real one than the gap without."], "caution": "Some of these results are doubtful; see the notes after them.", "structure": {"cell": {"a": 5.744, "b": 6.015, "c": 10.08, "beta": 124.4}, "sites": [["Ca", "4e", 0.2279, 0.0565, 0.7443], ["Bi", "2a", 0, 0, 0], ["Bi", "2d", 0.5, 0, 0.5], ["O", "4e", 0.1396, 0.1805, 0.4396], ["O", "4e", 0.2457, 0.7087, 0.4212], ["O", "4e", 0.397, 0.0693, 0.265]], "relaxed_in": "r²SCAN", "starting_structure": "a calculated one from the Materials Project"}, "values": {"net_doping_per_cm3": [1e+18, 1e+19, 1e+20, 1e+21], "seebeck_coefficient_microvolt_per_K": {"300 K": [-428, -237, -94, -46], "600 K": [-546, -351, -183, -85], "900 K": [-630, -434, -252, -116]}, "seebeck_coefficient_with_scattering_by_density_of_states_microvolt_per_K": {"300 K": [-374, -185, -41, -18], "600 K": [-464, -268, -95, -29], "900 K": [-526, -329, -146, -44]}, "seebeck_coefficient_by_axis_microvolt_per_K": {"best conducting": {"300 K": [-426, -235, -94, -48], "600 K": [-547, -353, -187, -87], "900 K": [-635, -439, -257, -117]}, "second": {"300 K": [-433, -242, -96, -47], "600 K": [-550, -356, -186, -86], "900 K": [-633, -438, -254, -118]}, "third": {"300 K": [-425, -234, -88, -39], "600 K": [-534, -339, -167, -77], "900 K": [-611, -414, -232, -110]}}, "conductivity_over_relaxation_time_1e18_per_ohm_m_s": {"300 K": [0.048, 0.47, 4.4, 36], "600 K": [0.044, 0.44, 4.2, 35], "900 K": [0.04, 0.4, 3.9, 34]}, "conductivity_over_relaxation_time_by_axis_1e18_per_ohm_m_s": {"best conducting": {"300 K": [0.059, 0.58, 5.3, 48], "600 K": [0.054, 0.54, 5.1, 47], "900 K": [0.051, 0.5, 4.9, 44]}, "second": {"300 K": [0.055, 0.54, 5.3, 45], "600 K": [0.052, 0.52, 5.0, 44], "900 K": [0.049, 0.49, 4.8, 42]}, "third": {"300 K": [0.029, 0.28, 2.5, 15], "600 K": [0.025, 0.25, 2.3, 15], "900 K": [0.022, 0.21, 2.0, 15]}}, "undoped_seebeck_coefficient_microvolt_per_K": {"900 K": -240}, "undoped_seebeck_coefficient_with_scattering_by_density_of_states_microvolt_per_K": {"900 K": -678}, "undoped_seebeck_coefficient_by_axis_microvolt_per_K": {"best conducting": {"900 K": -59}, "second": {"900 K": -296}, "third": {"900 K": -726}}, "undoped_conductivity_over_relaxation_time_1e18_per_ohm_m_s": {"900 K": 0.0013}, "undoped_conductivity_over_relaxation_time_by_axis_1e18_per_ohm_m_s": {"best conducting": {"900 K": 0.0019}, "second": {"900 K": 0.0016}, "third": {"900 K": 0.00052}}, "undoped_carriers_of_each_sign_per_cm3": {"900 K": 2.1e+16}, "fermi_level_above_the_conduction_band_bottom_eV": {"300 K": [-0.06, 0.0, 0.12, 0.35], "600 K": [-0.19, -0.06, 0.09, 0.34], "900 K": [-0.34, -0.16, 0.03, 0.32]}, "conductivity_mass_in_electron_masses": {"300 K": [0.59, 0.6, 0.65, 0.78], "600 K": [0.64, 0.65, 0.68, 0.8], "900 K": [0.7, 0.7, 0.72, 0.84]}, "seebeck_mass_in_electron_masses": {"300 K": [0.6, 0.61, 0.72, 1.6], "600 K": [0.75, 0.76, 0.89, 1.5], "900 K": [0.96, 0.97, 1.1, 1.4]}, "highest_power_factor_over_relaxation_time_1e10_W_per_m_K2_s": {"300 K": 7.8, "600 K": 26, "900 K": 46}, "doping_at_that_power_factor_per_cm3": {"300 K": 1e+21, "600 K": 1e+21, "900 K": 1e+21}, "seebeck_coefficient_at_that_power_factor_microvolt_per_K": {"300 K": -46, "600 K": -87, "900 K": -118}, "with_a_coefficient_of_at_least_100_microvolt_per_K": {"highest_power_factor_over_relaxation_time_1e10_W_per_m_K2_s": {"300 K": 3.7, "600 K": 25}, "doping_at_that_power_factor_per_cm3": {"300 K": 8e+19, "600 K": 7e+20}, "seebeck_coefficient_at_that_power_factor_microvolt_per_K": {"300 K": -101, "600 K": -100}}, "gap_of_these_bands_eV": 1.44}, "ground_state": {"method": "r²SCAN", "program": "dft", "energy_above_hull_meV_per_atom": 20, "magnetic_order": "none"}, "notes_on_the_results": {"notes": ["The bands are r²SCAN's, corrected by a fit to HSE06's own levels at 38 k-points. Near the edges the fit misses a point that is left out of it by about 5 meV, on average.", "The bands have a gap of 1.44 eV, against a gap of 0.93 eV in r²SCAN with spin–orbit coupling.", "Within 0.3 eV of their bottom, the conduction bands have minima at the zone-boundary point k = (0.5, 0, 0) (one valley), at the zone-boundary point k = (0.5, 0, 0) (one valley, 0.16 eV higher) and at the zone-boundary point k = (0, 0.5, 0.5) (one valley, 0.24 eV higher). Here k is in the reciprocal axes of the conventional cell. Valleys with a barrier of under 15 meV between them count as one. Where two bands cross, the interpolation can make the crossing look like a valley.", "The sums count the calculated bands' states within 1.2 eV of the band edges, with BoltzTraP2's limit on the Fermi function's argument (fd._FD_XMAX) set to 60. For the second set, our script finds the mean squared velocity at each energy in bins of 0.005 meV, on up to eight randomly shifted k-meshes.", "BoltzTraP2 interpolated the bands from 1,795 k-points that symmetry leaves distinct, and misses further points near the edges by about 1 meV. The crystal's lattice planes lie up to 8.3 Å apart, so each k-point near a band edge was put on a line of 16 across the zone, at right angles to those planes. As a check, the sums were repeated with lines of half as many, and with a Fourier series that is smoother from one line to the next, each time with other random shifts. That changes the given tables of Seebeck coefficients and conductivities by 3% or less, with a coefficient's size taken as at least 86 μV/K and at most 500.", "The undoped values hang on the gap, and the coefficient above all on the assumption that electrons and holes have the same relaxation time. At 900 K they hold only for a perfect crystal, since a real one's defects can outnumber so few carriers. At 300 and 600 K so few carriers cross the gap that they aren't given.", "The highest power factor is sought among the dopings of 10¹⁷ to 10²¹ per cm³ that give the coefficient the carriers' own sign, and leave the Fermi level within 0.5 eV of the gap. At 300 K it is still rising at one of those limits. At 300 and 600 K its coefficient is under 100 μV/K in size, so the carriers' own conduction of heat would leave a poor thermoelectric.", "The remaining notes are on the crystal's structure and ground state.", "The crystal lies 20 meV per atom above another structure of this formula, one from OQMD in space group R3.", "At its size, the gap in r²SCAN is typically 20 to 40% too narrow, by our tests, and can be under half the real one."]}, "run_times": {"this_property": ["r²SCAN+SOC single point with band energies, 24 runs (20 atoms, 36 k-points): from 16 s (bands at 8 k-points) to 2.5 min (bands at 92 k-points) on 16 vCPUs, summing to 31 min.", "Gaussian-process model of a hybrid's correction to the bands, 3 runs: 1 to 2 s each on 4 vCPUs (AMD EPYC), summing to 5 s.", "HSE06+SOC single point with band energies, 3 runs (20 atoms, 18 k-points, light settings): from 1.9 min (bands at 9 k-points) to 2.0 min (bands at 12 k-points) on 32 vCPUs (AMD EPYC), summing to 5.7 min.", "BoltzTraP2, band interpolation and Boltzmann transport, 3 runs (20 atoms, 4 bands): from 12 s (906 irreducible k-points) to 22 s (1,795 irreducible k-points) on 4 vCPUs (AMD EPYC), summing to 54 s.", "BoltzTraP2, band interpolation and search for valleys (20 atoms, 4 bands, 413 irreducible k-points): 5 s on 4 vCPUs (AMD EPYC).", "Together these used 11 vCPU-hours."]}}